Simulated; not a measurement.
{"formula": "Hf3Ge2", "space_group": "P4/mbm", "property": "surface energy and work function", "of": {"face": "(1 1 0)", "terminations": ["Hf, with 2 Hf at 0.81 Å beneath it as cut", "Ge, with Hf2Ge2 at 1.31 Å beneath it as cut"]}, "method": {"name": "r²SCAN on a slab", "program": "dft", "known_error": "In our r²SCAN tests, work functions were 0.2 eV too low on average and up to 0.7 (37 faces of 16 crystals), and five elements' mean surface energies within 21% of measurement; compounds' are untested."}, "notes": ["The surface stress is rough: in our test on one face of a metal, it went from 0.8 to 1.9 N/m with the mesh and the thickness.", "The cut breaks 26.8 Hf–Ge (2.73 to 2.84 Å) and 24.2 Hf–Hf (3.23 to 3.74 Å) bonds per nm², for the two new faces together.", "The slab's two sides differ, so its energy and stress are their means, and any pair of numbers is in the order of the terminations.", "The slab is bare and stoichiometric. A learned potential (PET-OMat) chose its cut and starting positions, from which r²SCAN relaxed it, with its middle held. A reconstruction may have been missed, and no other thickness was tried.", "The values leave out spin–orbit coupling."], "structure": {"cell": {"a": 7.115, "c": 3.703}, "sites": [["Hf", "2a", 0, 0, 0], ["Hf", "4h", 0.1698, 0.6698, 0.5], ["Ge", "4g", 0.3693, 0.8693, 0]], "relaxed_in": "r²SCAN", "starting_structure": "a calculated one from the Materials Project", "slab": {"atoms": 30, "thickness_A": 15.1, "surface_cell": {"a": 3.7, "b": 10.06, "gamma": 90.0}}}, "values": {"mean_surface_energy_J_per_m2": 2.23, "work_function_eV": [4.06, 4.5], "mean_tensile_surface_stress_averaged_over_directions_N_per_m": 2.2, "outer_atoms_move_out_from_slab_middle_A": [{"Hf": -0.14}, {"Ge": -0.16}]}, "ground_state": {"method": "r²SCAN", "program": "dft", "energy_above_hull_meV_per_atom": 0, "magnetic_order": "none"}, "notes_on_the_results": {"notes": ["Another cut of this face gives 2.1 J/m²."]}, "run_times": {"this_property": ["The learned potential PET-OMat, first guess at the structure, which DFT may not use (10 atoms): 11 s on 4 vCPUs (Intel Xeon).", "The learned potential PET-OMat, screening and relaxations of candidate slabs, 4 runs (at most 112 atoms): from 28 s (1 face) to 3.4 min (11 faces) on 16 vCPUs (AMD EPYC), summing to 5.2 min.", "r²SCAN relaxation in a fixed cell, 5 runs (cell with vacuum): from 4.5 min (30 atoms, 40 k-points, 4 steps) to 9.7 min (40 atoms, 30 k-points, 5 steps) on 16 vCPUs (AMD EPYC), summing to 36 min.", "r²SCAN single point, 9 runs: from 17 s (10 atoms, 1,152 k-points) to 4.5 min (40 atoms, 60 k-points, cell with vacuum) on 16 vCPUs (AMD EPYC), summing to 16 min.", "Together these used 15 vCPU-hours.", "These runs were for 5 cuts of its faces together."]}}